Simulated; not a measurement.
{"formula": "Ca8IrPt2", "space_group": "Cm", "property": "electric field gradients and quadrupole couplings", "method": {"name": "r²SCAN", "program": "dft", "known_error": "These runs use's own PAW data, which differ from the ground state's."}, "notes": ["The gradients are for atoms at rest. Vzz is the tensor's principal value of largest size. A coupling is the size of eQVzz/h, for the isotope's tabulated quadrupole moment Q (Stone, IAEA, INDC(NDS)-0833, 2021). A site's number counts its element's sites in the structure's order.", "Spin–orbit coupling is left out, which can move the gradients at and beside Ir and Pt. In our tests it moved some heavy elements' by next to nothing, and Bi's in Bi₂Se₃ by over half.", "We haven't compared a gradient at Pt with measurement, so the known error doesn't cover it."], "caution": "Some of these results are doubtful; see the notes after them.", "structure": {"cell": {"a": 8.601, "b": 12.784, "c": 6.304, "beta": 110.08}, "sites": [["Ca", "2a", 0, 0, 0], ["Ca", "2a", 0.2999, 0, 0.6164], ["Ca", "4b", 0.1369, 0.2957, 0.7843], ["Ca", "4b", 0.352, 0.37, 0.3775], ["Ca", "4b", 0.4415, 0.1342, 0.1775], ["Ir", "2a", 0.6407, 0, 0.9973], ["Pt", "4b", 0.1608, 0.1839, 0.3235]], "relaxed_in": "r²SCAN", "starting_structure": "a calculated one from the Alexandria database"}, "values": {"sites": {"Ca1": {"Vzz_1e21_V_per_m2": 1.35, "asymmetry": 0.11, "isotope": "43Ca", "quadrupole_coupling_size_MHz": 1.34, "highest_NQR_line_MHz": 0.286}, "Ca2": {"Vzz_1e21_V_per_m2": 2.8, "asymmetry": 0.16, "isotope": "43Ca", "quadrupole_coupling_size_MHz": 2.76, "highest_NQR_line_MHz": 0.591}, "Ca3": {"Vzz_1e21_V_per_m2": -2.89, "asymmetry": 0.48, "isotope": "43Ca", "quadrupole_coupling_size_MHz": 2.85, "highest_NQR_line_MHz": 0.597}, "Ca4": {"Vzz_1e21_V_per_m2": 1.87, "asymmetry": 0.39, "isotope": "43Ca", "quadrupole_coupling_size_MHz": 1.85, "highest_NQR_line_MHz": 0.39}, "Ca5": {"Vzz_1e21_V_per_m2": 3.49, "asymmetry": 0.72, "isotope": "43Ca", "quadrupole_coupling_size_MHz": 3.44, "highest_NQR_line_MHz": 0.696}, "Ir": {"Vzz_1e21_V_per_m2": -6.44, "asymmetry": 0.97, "Vzz_axis": "at 48° to its shortest bond (to Ca)", "isotope": "191Ir", "quadrupole_coupling_size_MHz": 127, "highest_NQR_line_MHz": 72.7}, "Pt": {"Vzz_1e21_V_per_m2": -14.8, "asymmetry": 0.29}}}, "ground_state": {"method": "r²SCAN", "program": "dft", "energy_above_hull_meV_per_atom": 82, "magnetic_order": "none"}, "notes_on_the_results": {"notes": ["By Löwdin's projections in the DFT code, Ir's d orbitals hold 8.43 electrons, and dxy + dx²−y² − (dxz + dyz)/2 − dz² is −0.01, with z along the axis of Vzz. These counts move charge from anions to cations, so they compare only between sites with like neighbours, and to about 0.03 electron. A positive imbalance makes Vzz more positive, but uneven p orbitals, which aren't counted, often outweigh it.", "The gradient at Pt is what is left of large parts that cancel.", "The gradient at Ir is less sure than the known error says.", "At Ca1, Ca2, Ca3, Ca4, Ca5 and Pt, a coarser mesh of k-points may change the gradient by up to a quarter, or by 0.04 × 10²¹ V/m² where it is small.", "Where the asymmetry is near 1, Vzz's sign and axis say little."]}, "run_times": {"this_property": ["r²SCAN single point with electric field gradients (11 atoms, 576 k-points): 2.6 min on 4 vCPUs (Intel Xeon).", "r²SCAN single point with electric field gradients on a coarser k-mesh as a check (11 atoms, 288 k-points): 2.2 min on 4 vCPUs (Intel Xeon).", "r²SCAN single point (11 atoms, 288 k-points): 23 s on 16 vCPUs (AMD EPYC).", "Together these used 25 vCPU-minutes."]}}